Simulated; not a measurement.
{"material": "SrTiO₃/Ba₀.₅Sr₀.₅GeO₃ on SrTiO₃(001)", "family": "junctions of perovskite oxides", "design": {"substrate": "SrTiO3", "face": "001", "first": "SrTiO3", "second": "Ba0.5Sr0.5GeO3"}, "junction": "SrTiO₃/Ba₀.₅Sr₀.₅GeO₃ on SrTiO₃(001)", "structure": "perovskite", "substrate": "SrTiO₃", "face": "(001)", "method": {"program": "dft", "version": "0.2.0 for most permittivities and relaxations of superlattices", "settings": "PAW at 520 eV. Each layer is relaxed in r²SCAN as a strained bulk crystal. Its band edges are those of a dielectric-dependent hybrid, which is PBE0 with its share of exact exchange set once to the inverse of the layer's electronic permittivity in r²SCAN. r²SCAN adds the shifts from a finer k-mesh and from spin–orbit coupling. The potentials at the atoms of an r²SCAN superlattice line up the two layers, whose middles are held while the interfaces relax, and the barriers are the mean of its two interfaces'."}, "check_against_measurements": {"summary": "The barrier for holes was compared with five measured junctions (Schafranek et al., 2011; Treske et al., 2015; Baniecki et al., 2017; Kim et al., 2019; Hoffmann et al., 2026), which are too few for a verdict. Two of the five are photoemission values that their authors think 0.3 and 0.4 eV too small, and two more junctions were left out since laboratories disagree. Its mean error was 0.58 eV in a value, more than the measured values' mean size of 0.34 eV, and 0.43 eV in a change between two junctions, which beats predicting no change (0.73 eV) only through one of the five. Two barriers calculated as 1.1 eV were measured as 0.16 and 0.30 eV, and one calculated as −0.54 eV as 0.15 eV. HSE06, which hadn't been chosen beforehand, did better on the same five, with 0.37 eV in a value and 0.16 eV in a change. The barrier for electrons did worse than predicting no change, with a mean error of 1.2 eV on six junctions, whose values were derived from valence offsets and gaps, or from tunnelling fits that their authors call underestimates (Kim et al., 2017 and 2019; Cho et al., 2021). Alloys and the gaps are unchecked.", "properties": {"barrier for holes": {"bar": "missed, with too few cases, an error in a change of 0.43 eV, against a bar of 0.35 and 0.73 for predicting no change, and an error in a value of 0.58 eV, against a bar of 0.17", "least_change_taken_as_resolved": "0.75 eV"}}, "failed": {"barrier for electrons": "an error in a change of 0.83 eV, against a bar of 0.13 and 0.27 for predicting no change"}}, "warnings": "An alloy is one small ordered cell, the interfaces are undoped, and the atoms don't vibrate. Whether a layer could be grown, or would relax its strain, separate or take another structure, is untested. Each bulk layer keeps a centre of inversion, so a ferroelectric is calculated unpolarised. The superlattice's free planes can polarise. In five junctions with a titanate, barring their moves in the plane changed the r²SCAN line-up by up to 0.05 eV. Relaxed in the DFT code's r²SCAN, eleven alloys' lattice constants lay from 0.1% below to 0.8% above the interpolated ones, so an alloy's strains can be out by that much. Two B cations in equal amounts are in rock-salt order, whose gap may be far from a random alloy's. The layers share an AO plane at one interface and a BO₂ plane at the other, and the barriers are the mean of the two. Those planes leave no charge even where the cations' valences differ, so any electron gas is left out.", "definitions": "The barrier for electrons is the second layer's conduction edge less the first's, and that for holes is the first's valence edge less the second's. Of the four methods, the last is the result, and the only one that the check against measurements speaks of. The substrate only sets the lattice in the plane. Strain is positive under tension, against a lattice that in an alloy is interpolated linearly between calculated ones.", "barriers_from_the_first_layer_into_the_second_eV": {"r²SCAN": {"electrons": -1.884, "holes": -0.18}, "HSE06": {"electrons": -2.104, "holes": -0.018}, "dielectric-dependent hybrid": {"electrons": -2.08, "holes": 0.041}, "that hybrid with spin–orbit coupling": {"electrons": -2.069, "holes": 0.038}}, "calculated_alignment": "between straddling and staggered, as one barrier is under 0.1 eV", "layers": [{"material": "SrTiO₃", "is_an_ordered_model_of_an_alloy": false, "strains_along_the_cell_vectors_in_the_plane_percent": [0.0, 0.0], "principal_strains_in_the_plane_percent": [0.0, 0.0], "strain_along_the_growth_percent": -0.07, "mean_bonds_A": {"Ti–O": 1.955}, "mean_B_O_B_angles_degrees": {"in the plane": 174.8, "across the plane": 172.7}, "electronic_permittivity_r2scan": 5.65, "share_of_exact_exchange": 0.177, "orbitals_of_the_edges_r2scan": {"valence": {"O 2p": 0.995, "Ti 3d": 0.005}, "conduction": {"Ti 3d": 1.0}}, "gap_eV": {"r²SCAN": 2.306, "HSE06": 3.384, "dielectric-dependent hybrid": 3.457, "that hybrid with spin–orbit coupling": 3.447}, "structure_before_relaxing_A": {"symbols": ["O", "O", "O", "O", "O", "O", "O", "O", "O", "O", "O", "O", "Ti", "Ti", "Ti", "Ti", "Sr", "Sr", "Sr", "Sr"], "cell": [[5.524, 0.0, 0.0], [0.0, 5.524, 0.0], [0.0, 0.0, 7.812]], "positions": [[1.2429, 1.5191, -0.195303], [4.0049, 1.2429, 0.195303], [1.5191, 4.2811, -0.195303], [4.2811, 4.0049, 0.195303], [0.276196, 0.0, 1.953], [2.485804, 2.762, 1.953], [1.2429, 1.5191, 4.101303], [4.0049, 1.2429, 3.710697], [1.5191, 4.2811, 4.101303], [4.2811, 4.0049, 3.710697], [-0.276196, 0.0, 5.859], [3.038196, 2.762, 5.859], [0.0, 0.0, 0.0], [2.762, 2.762, 0.0], [0.0, 0.0, 3.906], [2.762, 2.762, 3.906], [2.762, 0.0, 1.953], [0.0, 2.762, 1.953], [2.762, 0.0, 5.859], [0.0, 2.762, 5.859]]}, "structure_after_relaxing_A": {"symbols": ["O", "O", "O", "O", "O", "O", "O", "O", "O", "O", "O", "O", "Ti", "Ti", "Ti", "Ti", "Sr", "Sr", "Sr", "Sr"], "cell": [[5.524, 0.0, 0.0], [0.0, 5.524, 0.0], [0.0, 0.0, 7.806598]], "positions": [[1.380011, 1.382032, 7.718395], [4.142011, 1.379968, 0.088204], [1.381989, 4.144032, 7.718395], [4.143989, 4.141968, 0.088204], [0.123908, 0.000296, 1.95165], [2.638092, 2.762296, 1.95165], [1.380011, 1.382032, 3.991503], [4.142011, 1.379968, 3.815095], [1.381989, 4.144032, 3.991503], [4.143989, 4.141968, 3.815095], [5.400092, -0.000296, 5.854949], [2.885908, 2.761704, 5.854949], [0.0, -0.0, -0.0], [2.762, 2.762, -0.0], [0.0, -0.0, 3.903299], [2.762, 2.762, 3.903299], [2.764419, -0.000317, 1.95165], [-0.002419, 2.761683, 1.95165], [2.759581, 0.000317, 5.854949], [0.002419, 2.762317, 5.854949]]}}, {"material": "Ba₀.₅Sr₀.₅GeO₃", "is_an_ordered_model_of_an_alloy": true, "strains_along_the_cell_vectors_in_the_plane_percent": [1.17, 1.17], "principal_strains_in_the_plane_percent": [1.17, 1.17], "strain_along_the_growth_percent": -1.13, "mean_bonds_A": {"Ge–O": 1.939}, "mean_B_O_B_angles_degrees": {"in the plane": 177.1, "across the plane": 180.0}, "electronic_permittivity_r2scan": 5.12, "share_of_exact_exchange": 0.195, "orbitals_of_the_edges_r2scan": {"valence": {"O 2p": 1.0}, "conduction": {"O 2s": 0.239, "Ge 4s": 0.751}}, "gap_eV": {"r²SCAN": 0.242, "HSE06": 1.263, "dielectric-dependent hybrid": 1.419, "that hybrid with spin–orbit coupling": 1.416}, "structure_before_relaxing_A": {"symbols": ["O", "O", "O", "O", "O", "O", "O", "O", "O", "O", "O", "O", "Ge", "Ge", "Ge", "Ge", "Ba", "Sr", "Ba", "Sr"], "cell": [[5.524, 0.0, 0.0], [0.0, 5.524, 0.0], [0.0, 0.0, 7.667203]], "positions": [[1.2429, 1.5191, -0.191695], [4.0049, 1.2429, 0.191695], [1.5191, 4.2811, -0.191695], [4.2811, 4.0049, 0.191695], [0.276178, 0.0, 1.916801], [2.485822, 2.762, 1.916801], [1.2429, 1.5191, 4.025296], [4.0049, 1.2429, 3.641906], [1.5191, 4.2811, 4.025296], [4.2811, 4.0049, 3.641906], [-0.276178, 0.0, 5.750402], [3.038178, 2.762, 5.750402], [0.0, 0.0, 0.0], [2.762, 2.762, 0.0], [0.0, 0.0, 3.833601], [2.762, 2.762, 3.833601], [2.762, 0.0, 1.916801], [0.0, 2.762, 1.916801], [2.762, 0.0, 5.750402], [0.0, 2.762, 5.750402]]}, "structure_after_relaxing_A": {"symbols": ["O", "O", "O", "O", "O", "O", "O", "O", "O", "O", "O", "O", "Ge", "Ge", "Ge", "Ge", "Ba", "Sr", "Ba", "Sr"], "cell": [[5.524, 0.0, 0.0], [0.0, 5.524, 0.0], [0.0, 0.0, 7.634013]], "positions": [[1.346247, 1.415756, 7.633756], [4.177708, 1.415704, 0.000515], [1.346292, 4.108296, 7.633498], [4.177753, 4.108244, 0.000257], [0.000434, -0.000229, 1.908503], [2.761288, 2.762151, 1.908503], [1.346247, 1.415756, 3.817263], [4.177708, 1.415704, 3.816492], [1.346292, 4.108296, 3.817521], [4.177753, 4.108244, 3.81675], [5.523566, 0.000229, 5.72551], [2.762712, 2.761849, 5.72551], [0.0, 0.0, 0.0], [2.762, 2.762, 0.0], [0.0, 0.0, 3.817006], [2.762, 2.762, 3.817006], [2.761997, 1.2e-05, 1.908503], [8e-05, 2.762043, 1.908503], [2.762003, -1.2e-05, 5.72551], [-8e-05, 2.761957, 5.72551]]}}], "superlattice": {"thicknesses_A": {"Ba₀.₅Sr₀.₅GeO₃": 21.0, "SrTiO₃": 25.4}, "atoms_held": [1, 3, 6, 8, 11, 14, 17, 20, 23, 26, 29, 31, 34, 36, 39, 42, 45, 48, 51, 53, 56, 59, 63, 66, 70, 73, 76, 79, 82, 85, 89, 92, 95, 98, 102, 105, 108, 111, 115, 118], "structure_before_relaxing_A": {"symbols": ["O", "O", "O", "O", "O", "O", "O", "O", "O", "O", "O", "O", "O", "O", "O", "O", "O", "O", "O", "O", "O", "O", "O", "O", "O", "O", "O", "O", "O", "O", "O", "O", "O", "Ge", "Ge", "Ge", "Ge", "Ge", "Ge", "Ge", "Ge", "Ge", "Ge", "Ge", "Ba", "Ba", "Ba", "Sr", "Sr", "Sr", "Ba", "Ba", "Sr", "Sr", "Sr", "O", "O", "O", "O", "O", "O", "O", "O", "O", "O", "O", "O", "O", "O", "O", "O", "O", "O", "O", "O", "O", "O", "O", "O", "O", "O", "O", "O", "O", "O", "O", "O", "O", "O", "O", "O", "O", "O", "O", "Ti", "Ti", "Ti", "Ti", "Ti", "Ti", "Ti", "Ti", "Ti", "Ti", "Ti", "Ti", "Ti", "Sr", "Sr", "Sr", "Sr", "Sr", "Sr", "Sr", "Sr", "Sr", "Sr", "Sr", "Sr", "Sr"], "cell": [[5.524, 0.0, 0.0], [0.0, 5.524, 0.0], [0.0, 0.0, 46.364979]], "positions": [[1.346247, 1.415756, 46.364722], [1.346247, 1.415756, 7.633756], [1.346247, 1.415756, 15.267769], [4.177708, 1.415704, 7.634528], [4.177708, 1.415704, 15.268541], [1.346292, 4.108296, 46.364464], [1.346292, 4.108296, 7.633498], [1.346292, 4.108296, 15.267511], [4.177753, 4.108244, 7.63427], [4.177753, 4.108244, 15.268283], [0.000434, 5.523771, 1.908503], [0.000434, 5.523771, 9.542516], [0.000434, 5.523771, 17.176529], [2.761288, 2.762151, 1.908503], [2.761288, 2.762151, 9.542516], [2.761288, 2.762151, 17.176529], [1.346247, 1.415756, 3.817263], [1.346247, 1.415756, 11.451276], [1.346247, 1.415756, 19.085289], [4.177708, 1.415704, 3.816492], [4.177708, 1.415704, 11.450505], [4.177708, 1.415704, 19.084518], [1.346292, 4.108296, 3.817521], [1.346292, 4.108296, 11.451534], [1.346292, 4.108296, 19.085547], [4.177753, 4.108244, 3.81675], [4.177753, 4.108244, 11.450763], [4.177753, 4.108244, 19.084776], [5.523566, 0.000229, 5.72551], [5.523566, 0.000229, 13.359523], [2.762712, 2.761849, 5.72551], [2.762712, 2.761849, 13.359523], [2.762712, 2.761849, 20.993536], [0.0, 0.0, 0.0], [0.0, 0.0, 7.634013], [0.0, 0.0, 15.268026], [2.762, 2.762, 7.634013], [2.762, 2.762, 15.268026], [0.0, 0.0, 3.817006], [0.0, 0.0, 11.451019], [0.0, 0.0, 19.085032], [2.762, 2.762, 3.817006], [2.762, 2.762, 11.451019], [2.762, 2.762, 19.085032], [2.761997, 1.2e-05, 1.908503], [2.761997, 1.2e-05, 9.542516], [2.761997, 1.2e-05, 17.176529], [8e-05, 2.762043, 1.908503], [8e-05, 2.762043, 9.542516], [8e-05, 2.762043, 17.176529], [2.762003, 5.523988, 5.72551], [2.762003, 5.523988, 13.359523], [5.52392, 2.761957, 5.72551], [5.52392, 2.761957, 13.359523], [5.52392, 2.761957, 20.993536], [1.380011, 1.382032, 22.856982], [1.380011, 1.382032, 30.66358], [1.380011, 1.382032, 38.470178], [4.142011, 1.379968, 23.033389], [4.142011, 1.379968, 30.839987], [4.142011, 1.379968, 38.646585], [4.142011, 1.379968, 0.088204], [1.381989, 4.144032, 22.856982], [1.381989, 4.144032, 30.66358], [1.381989, 4.144032, 38.470178], [4.143989, 4.141968, 23.033389], [4.143989, 4.141968, 30.839987], [4.143989, 4.141968, 38.646585], [4.143989, 4.141968, 0.088204], [0.123908, 0.000296, 24.896835], [0.123908, 0.000296, 32.703433], [0.123908, 0.000296, 40.510031], [2.638092, 2.762296, 24.896835], [2.638092, 2.762296, 32.703433], [2.638092, 2.762296, 40.510031], [1.380011, 1.382032, 26.936688], [1.380011, 1.382032, 34.743286], [1.380011, 1.382032, 42.549884], [4.142011, 1.379968, 26.76028], [4.142011, 1.379968, 34.566878], [4.142011, 1.379968, 42.373476], [1.381989, 4.144032, 26.936688], [1.381989, 4.144032, 34.743286], [1.381989, 4.144032, 42.549884], [4.143989, 4.141968, 26.76028], [4.143989, 4.141968, 34.566878], [4.143989, 4.141968, 42.373476], [5.400092, 5.523704, 20.993536], [5.400092, 5.523704, 28.800134], [5.400092, 5.523704, 36.606732], [5.400092, 5.523704, 44.41333], [2.885908, 2.761704, 28.800134], [2.885908, 2.761704, 36.606732], [2.885908, 2.761704, 44.41333], [0.0, 0.0, 22.945185], [0.0, 0.0, 30.751783], [0.0, 0.0, 38.558381], [2.762, 2.762, 22.945185], [2.762, 2.762, 30.751783], [2.762, 2.762, 38.558381], [2.762, 2.762, -0.0], [0.0, 0.0, 26.848484], [0.0, 0.0, 34.655082], [0.0, 0.0, 42.46168], [2.762, 2.762, 26.848484], [2.762, 2.762, 34.655082], [2.762, 2.762, 42.46168], [2.764419, 5.523683, 24.896835], [2.764419, 5.523683, 32.703433], [2.764419, 5.523683, 40.510031], [5.521581, 2.761683, 24.896835], [5.521581, 2.761683, 32.703433], [5.521581, 2.761683, 40.510031], [2.759581, 0.000317, 20.993536], [2.759581, 0.000317, 28.800134], [2.759581, 0.000317, 36.606732], [2.759581, 0.000317, 44.41333], [0.002419, 2.762317, 28.800134], [0.002419, 2.762317, 36.606732], [0.002419, 2.762317, 44.41333]]}, "structure_after_relaxing_A": {"symbols": ["O", "O", "O", "O", "O", "O", "O", "O", "O", "O", "O", "O", "O", "O", "O", "O", "O", "O", "O", "O", "O", "O", "O", "O", "O", "O", "O", "O", "O", "O", "O", "O", "O", "Ge", "Ge", "Ge", "Ge", "Ge", "Ge", "Ge", "Ge", "Ge", "Ge", "Ge", "Ba", "Ba", "Ba", "Sr", "Sr", "Sr", "Ba", "Ba", "Sr", "Sr", "Sr", "O", "O", "O", "O", "O", "O", "O", "O", "O", "O", "O", "O", "O", "O", "O", "O", "O", "O", "O", "O", "O", "O", "O", "O", "O", "O", "O", "O", "O", "O", "O", "O", "O", "O", "O", "O", "O", "O", "O", "Ti", "Ti", "Ti", "Ti", "Ti", "Ti", "Ti", "Ti", "Ti", "Ti", "Ti", "Ti", "Ti", "Sr", "Sr", "Sr", "Sr", "Sr", "Sr", "Sr", "Sr", "Sr", "Sr", "Sr", "Sr", "Sr"], "cell": [[5.524, 0.0, 0.0], [0.0, 5.524, 0.0], [0.0, 0.0, 46.364979]], "positions": [[1.345718, 1.368541, 46.281407], [1.346247, 1.415756, 7.633756], [1.345475, 1.415953, 15.273589], [4.177708, 1.415704, 7.634528], [4.178026, 1.416664, 15.281555], [1.345875, 4.156168, 46.281346], [1.346292, 4.108296, 7.633498], [1.345298, 4.107869, 15.273451], [4.177753, 4.108244, 7.63427], [4.177955, 4.107438, 15.281433], [0.008449, 5.524149, 1.899976], [0.000434, 5.523771, 9.542516], [0.008991, 5.523972, 17.186989], [2.751166, 2.762208, 1.946813], [2.761288, 2.762151, 9.542516], [2.746926, 2.762053, 17.187054], [1.340892, 1.41232, 3.815749], [1.346247, 1.415756, 11.451276], [1.367861, 1.394751, 19.144992], [4.181256, 1.412129, 3.807873], [4.177708, 1.415704, 11.450505], [4.162174, 1.399711, 19.113874], [1.341086, 4.112205, 3.815792], [1.346292, 4.108296, 11.451534], [1.366092, 4.127472, 19.144637], [4.181367, 4.111991, 3.807952], [4.177753, 4.108244, 11.450763], [4.160435, 4.126215, 19.114359], [5.52131, 0.000253, 5.731072], [5.523566, 0.000229, 13.359523], [2.764662, 2.762029, 5.722985], [2.762712, 2.761849, 13.359523], [2.792309, 2.762056, 20.957319], [-0.000921, 0.000279, -0.045905], [0.0, 0.0, 7.634013], [0.001818, -6e-06, 15.272671], [2.762, 2.762, 7.634013], [2.761472, 2.761965, 15.272713], [-5.8e-05, 0.00017, 3.814274], [0.0, 0.0, 11.451019], [-0.002388, 0.00023, 19.098198], [2.760214, 2.762175, 3.821587], [2.762, 2.762, 11.451019], [2.766715, 2.762202, 19.098228], [2.760802, 0.000234, 1.901652], [2.761997, 1.2e-05, 9.542516], [2.762373, -1.8e-05, 17.195312], [0.002035, 2.762232, 1.928744], [8e-05, 2.762043, 9.542516], [0.002261, 2.762002, 17.184952], [2.761792, 5.524085, 5.723524], [2.762003, 5.523988, 13.359523], [5.522983, 2.762059, 5.727675], [5.52392, 2.761957, 13.359523], [5.525671, 2.761907, 20.969112], [1.387556, 1.372866, 22.902611], [1.380011, 1.382032, 30.66358], [1.382962, 1.37919, 38.48306], [4.147598, 1.387645, 22.973556], [4.142011, 1.379968, 30.839987], [4.144624, 1.383611, 38.633341], [4.178177, 1.371359, -0.049272], [1.372811, 4.136798, 22.902607], [1.381989, 4.144032, 30.66358], [1.378998, 4.1411, 38.483061], [4.13294, 4.151449, 22.973574], [4.143989, 4.141968, 30.839987], [4.140451, 4.144901, 38.633347], [4.178357, 4.152901, -0.049221], [0.07048, 4.7e-05, 24.878171], [0.123908, 0.000296, 32.703433], [0.085035, 0.000261, 40.515257], [2.690898, 2.76197, 24.878088], [2.638092, 2.762296, 32.703433], [2.674479, 2.762258, 40.506344], [1.384409, 1.377798, 26.901964], [1.380011, 1.382032, 34.743286], [1.384058, 1.379306, 42.500856], [4.146532, 1.384279, 26.772824], [4.142011, 1.379968, 34.566878], [4.143095, 1.383446, 42.409576], [1.378194, 4.139905, 26.901895], [1.381989, 4.144032, 34.743286], [1.380001, 4.14134, 42.500893], [4.140138, 4.146016, 26.772772], [4.143989, 4.141968, 34.566878], [4.138915, 4.145479, 42.409517], [5.490872, 5.524144, 20.957167], [5.415788, 5.523974, 28.794131], [5.400092, 5.523704, 36.606732], [5.47987, 5.524211, 44.427202], [2.870527, 2.762018, 28.794157], [2.885908, 2.761704, 36.606732], [2.802712, 2.762236, 44.408153], [0.009191, 0.000122, 22.926427], [0.0, 0.0, 30.751783], [-0.004785, 0.00018, 38.562513], [2.76115, 2.762117, 22.92673], [2.762, 2.762, 30.751783], [2.765799, 2.76219, 38.550648], [2.771868, 2.76229, -0.049628], [-0.003862, -5.4e-05, 26.836478], [0.0, 0.0, 34.655082], [0.00356, 0.000286, 42.475537], [2.767073, 2.761945, 26.836545], [2.762, 2.762, 34.655082], [2.756061, 2.762277, 42.441759], [2.76427, 5.524203, 24.875001], [2.764419, 5.523683, 32.703433], [2.761618, 5.524313, 40.511226], [5.524401, 2.76219, 24.873561], [5.521581, 2.761683, 32.703433], [5.522817, 2.762276, 40.51291], [2.764863, -0.000155, 20.982313], [2.758377, 0.000264, 28.789535], [2.759581, 0.000317, 36.606732], [2.759937, 0.000247, 44.401161], [0.003823, 2.762257, 28.78925], [0.002419, 2.762317, 36.606732], [0.001417, 2.762307, 44.416399]]}}, "run_times": ["r²SCAN relaxation of a strained layer in the DFT code, 2 runs (20 atoms): 23 to 38 s each on 16 vCPUs (AMD EPYC).", "r²SCAN bands and permittivity of a strained layer in the DFT code (20 atoms): 263 s on 16 vCPUs (AMD EPYC).", "r²SCAN, HSE06, dielectric-dependent hybrid and spin–orbit levels of a strained layer in the DFT code, 2 runs (20 atoms): 81 to 270 s each on 16 vCPUs (AMD EPYC, Intel Xeon).", "r²SCAN relaxation of a strained layer in the DFT code, 2 runs (20 atoms): 21 to 48 s each on 16 vCPUs (AMD EPYC, Intel Xeon).", "r²SCAN bands and permittivity of a strained layer in the DFT code (20 atoms): 88 s on 16 vCPUs (AMD EPYC).", "r²SCAN relaxation of the superlattice (120 atoms): 243 s on 16 vCPUs (Intel Xeon)."]}